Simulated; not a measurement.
{"property": "formation energy and charge levels of a defect in a 2D semiconductor or insulator", "host": "monolayer MoTe₂ (2H)", "formula": "MoTe2", "defect": "H on a site of Te beside a vacancy on a site of Te across the layer", "symbol": "H_Te–v_Te(across)", "series": ["Atoms on a site of Te, beside a vacancy on a site of Te across the layer, in monolayer MoTe₂, with what is put in changing", "Monolayers with H on the site of an anion beside a vacancy on the site of an anion across the layer, with the host changing"], "method": "Plane-wave PAW DFT in our DFT code, on a free-standing monolayer that repeats only in its plane, with no symmetry and no vibrations. r²SCAN+rVV10 made 82 rough relaxations in a cell of 36 sites at one k-point, from different sites, remade bonds, random moves and net spins, and from the lowest neutral shapes among 120 relaxations in a learned potential. The search had no starts from the learned potential PET-MAD. In 3,051 other cases its starts gave a neutral form over 0.1 eV (4% of a typical gap) below the other first starts' in 1.0%, and such a form of another defect in 2.4%. That test covered only neutral states. r²SCAN+rVV10 relaxed the lowest few at each charge in the main cell of 108 sites at Γ, and HSE06, which has no dispersion here, relaxed the lowest few of those, and each charge's shape at the next. r²SCAN+rVV10 also tried HSE06's lowest. rev-vdW-DF2 relaxed only r²SCAN+rVV10's lowest, or failing that HSE06's. Each of these three functionals has its own lattice, which is held. Forces were brought under 0.025 eV/Å. The charges from −2 to +2 were tried. The screened hybrid is a single point on HSE06's structure. It is r²SCAN with a share of exact exchange that follows the sheet's calculated screening, from 5% at short range to 100% at long range. Spin–orbit coupling is only in the values that name it, which are single points with any moment along the normal. Each listed charge's lowest state in the main cell was tested by our DFT code's search for lower electronic states. A charged cell is corrected to a lone defect by our own form of the dielectric-slab correction (after Komsa and others, Phys. Rev. X 4, 031044), with r²SCAN+rVV10's static polarisabilities and the far atoms' potentials.", "lab_check_and_known_error": "This kind missed its lab check for levels, sites and ionisation energies, and passed it for the type of doping. The levels were measured by tunnelling in Mo and W dichalcogenides on substrates, while these sheets are free, and are themselves uncertain by 0.1 to 0.35 eV. With spin–orbit shifts added, HSE06's one-electron levels missed 21 measured depths by 0.30 eV on average (14% of the gap, against a mark of 10%), mostly by being shallower, and ordered 87% of clearly different pairs rightly. Its charge transition levels missed 12 by 0.29 eV (15%), the screened hybrid's by 0.27 (14%), and both ordered only 55% rightly. HSE06 had the measured type of doping in 24 of 26 cases, and the site, shape or spin in 10 of 14, some of them measured on thicker crystals, and two hosts' ionisation energies missed by 3% on average. Before doubtful measurements were set aside those were 25 of 29, 10 of 15 and, for three hosts, 6%. No formation energy was checked against a measurement. In r²SCAN+rVV10, and mostly in Mo and W dichalcogenides, a cell about twice as large moved formation energies and levels by 0.02 eV on average (under 1% of the mean energy or gap), though a shallow carrier's can move by 0.2. In that functional VASP repeated 49 formation energies to 0.02 eV on average (0.7% of their mean size), and 99 levels to under 0.01 eV (0.3% of the gap). In 59 cases from across this kind, a search with three times the starts found an HSE06 state that was over 0.1 eV lower (4% of a typical gap) at 10 of 195 charges, by up to 0.85 eV, though at none in a Mo or W dichalcogenide.", "definitions": "A defect counts as named while its guests stay near their sites and no other atom leaves its own by most of a bond. Other defects of the same atoms, such as swaps, weren't searched in full. Charge transition levels are thermodynamic, between the lowest shapes and spins found at each charge, and include the weakly screened energy of charging a sheet in vacuum. Of the band gaps, only the screened hybrid's and G₀W₀'s have that energy too, so a level just beyond another method's edge (a negative depth) can be inside a free sheet's gap. The screened hybrid's depths can be a few tenths of an eV too large, as its gap is mostly wider than G₀W₀'s and lacks spin–orbit coupling. A substrate or a dielectric would narrow the gap, and make donors and acceptors shallower. A carrier spreads over the cell if its mean weight on the outer half of the atoms is over 60% of that on all. A charge that is only such a carrier isn't counted, and a method that doesn't hold a charge has no value for its levels. A defect that is positive at mid-gap acts as a donor, and one that is negative as an acceptor, while a neutral one may still be a deep trap. There two charges are given where a level lies within 0.1 eV, and a neutral defect's spread carrier counts as given up. The screening length is 2π times the in-plane polarisability. One-electron levels are Kohn–Sham eigenvalues above that method's valence band, aligned by the far atoms with no charge correction. They're among the ten bands on either side of the last filled one, less those that spread over the cell. Without spin or spin–orbit coupling each holds two electrons. HSE06's solid reservoirs have r²SCAN+rVV10's cells, which are scaled to its own minimum unless they hold layers, chains or molecules. In a limit that is rich in one of the host's elements, the monolayer sets the other's, and no further compound is considered. A method in which the monolayer is unstable against its elements has no such limits. Heights count from the bent sheet, and nearest atoms are in Å from the defect's middle, with z along the normal. Moments are Hirshfeld's. A small v is a vacancy.", "notes": ["H_Te–v_Te(across)(-2) has opposed moments in HSE06, which favours them, so it may be a broken-symmetry stand-in for the true spin state. Its largest moment is 1.6 μB there, and 1.2 in r²SCAN+rVV10.", "In r²SCAN+rVV10 the level to the charge +2 lies well inside the valence band, and isn't listed."], "host_values": {"lattice_constants_Å": {"HSE06": [3.512], "r²SCAN+rVV10": [3.54], "rev-vdW-DF2": [3.538]}, "bonds_in_HSE06_Å": {"Mo–Te": [2.7]}, "band_gap_eV": {"HSE06": 1.57, "screened hybrid": 1.9, "r²SCAN+rVV10": 1.17, "rev-vdW-DF2": 1.11, "r²SCAN+rVV10 with spin–orbit coupling": 1.04, "G₀W₀ from r²SCAN, on HSE06's structure": 1.67}, "valence_band_from_the_vacuum_eV": {"HSE06": -5.22, "screened hybrid": -5.4, "r²SCAN+rVV10": -5.08, "rev-vdW-DF2": -5.08, "r²SCAN+rVV10 with spin–orbit coupling": -4.95}, "static_screening_length_in_r²SCAN+rVV10_Å": 67.6, "carriers_trapped_by_the_perfect_sheet": {"about": "In the same cells and methods, the sheet with no defect was searched for a pair of holes or of electrons that traps itself, from joined atoms and broken bonds, and in HSE06 for a single carrier, from a few distortions. A positive depth means that they are lower trapped than in the band, and a negative one that the state is metastable. No barrier to trapping was calculated, and none of this was checked against a measurement.", "states": [{"carriers": "an electron", "structure_in_HSE06": "No bond is made or broken. The largest moment is 0.78 μB, on Mo.", "transition": "(0/-1)", "below_the_conduction_band_eV": {"HSE06": -0.06, "screened hybrid": 0.02}}, {"carriers": "two electrons", "structure_in_HSE06": "No bond is made or broken. The largest moment is 0.80 μB, on Mo.", "transition": "(0/-2)", "below_the_conduction_band_eV": {"HSE06": -0.33, "screened hybrid": -0.24}}]}, "formation_energy_eV_per_formula_unit": {"HSE06": -1.0, "r²SCAN+rVV10": -0.66, "rev-vdW-DF2": -0.53}}, "formation_energy_when_neutral_eV": {"from H₂ gas and solid Te (P3_121)": {"HSE06": 3.91, "r²SCAN+rVV10": 3.86, "rev-vdW-DF2": 3.69}, "on the two limits": "They are lower bounds, since a guest's own compounds with the host's elements may form first, which can raise them by several eV.", "Mo-rich, with H from H₂ gas": {"HSE06": 2.91, "r²SCAN+rVV10": 3.2, "rev-vdW-DF2": 3.16}, "Te-rich, with H from H₂ gas": {"HSE06": 3.91, "r²SCAN+rVV10": 3.86, "rev-vdW-DF2": 3.69}}, "energy_to_part_it_into_its_two_neutral_defects_eV": {"HSE06": 0.69, "r²SCAN+rVV10": 0.71, "rev-vdW-DF2": 0.68}, "charge_with_the_Fermi_level_at_mid_gap": {"HSE06": "0", "screened hybrid": "0", "r²SCAN+rVV10": "0", "rev-vdW-DF2": "0"}, "charges_stable_within_the_gap": {"HSE06": [1, 0, -1], "screened hybrid": [1, 0, -1]}, "charge_transition_levels": [{"transition": "(+1/0)", "from_the_vacuum_eV": {"HSE06": -4.83, "screened hybrid": -4.77, "r²SCAN+rVV10": -4.82, "rev-vdW-DF2": -4.79, "r²SCAN+rVV10 with spin–orbit coupling": -4.79}, "above_the_valence_band_eV": {"HSE06": 0.39, "screened hybrid": 0.63, "r²SCAN+rVV10": 0.26, "rev-vdW-DF2": 0.29, "r²SCAN+rVV10 with spin–orbit coupling": 0.15}, "below_the_conduction_band_eV": {"HSE06": 1.18, "screened hybrid": 1.28, "r²SCAN+rVV10": 0.92, "rev-vdW-DF2": 0.82, "r²SCAN+rVV10 with spin–orbit coupling": 0.89}}, {"transition": "(0/-1)", "from_the_vacuum_eV": {"HSE06": -4.08, "screened hybrid": -4.09, "r²SCAN+rVV10": -4.18, "rev-vdW-DF2": -4.3, "r²SCAN+rVV10 with spin–orbit coupling": -4.16}, "above_the_valence_band_eV": {"HSE06": 1.13, "screened hybrid": 1.31, "r²SCAN+rVV10": 0.89, "rev-vdW-DF2": 0.78, "r²SCAN+rVV10 with spin–orbit coupling": 0.78}, "below_the_conduction_band_eV": {"HSE06": 0.44, "screened hybrid": 0.59, "r²SCAN+rVV10": 0.28, "rev-vdW-DF2": 0.33, "r²SCAN+rVV10 with spin–orbit coupling": 0.25}}, {"transition": "(-1/-2)", "from_the_vacuum_eV": {"HSE06": -3.47, "screened hybrid": -3.4, "r²SCAN+rVV10": -3.42, "rev-vdW-DF2": -3.32, "r²SCAN+rVV10 with spin–orbit coupling": -3.41}, "above_the_valence_band_eV": {"HSE06": 1.74, "screened hybrid": 2.0, "r²SCAN+rVV10": 1.65, "rev-vdW-DF2": 1.76, "r²SCAN+rVV10 with spin–orbit coupling": 1.54}, "below_the_conduction_band_eV": {"HSE06": -0.18, "screened hybrid": -0.09, "r²SCAN+rVV10": -0.48, "rev-vdW-DF2": -0.65, "r²SCAN+rVV10 with spin–orbit coupling": -0.5}, "notes_on_the_results": {"caution": ["In HSE06 and the screened hybrid the perfect sheet's own level for trapped electrons is deeper than this one or within 0.2 eV of it, so in this step the defect holds them little better, if at all."]}}], "agreement_of_the_methods": "HSE06, r²SCAN+rVV10 and rev-vdW-DF2 agree on the sign of the formation energy from the elements, and span 0.22 eV, or 6% of the largest. HSE06, screened hybrid, r²SCAN+rVV10 and rev-vdW-DF2 agree on its charge at mid-gap. From the vacuum, the 4 functionals' (+1/0) levels span 0.06 eV, or 4% of HSE06's gap. From the vacuum, the 4 functionals' (0/-1) levels span 0.22 eV, or 14% of HSE06's gap. From the vacuum, the 4 functionals' (-1/-2) levels span 0.15 eV, or 10% of HSE06's gap.", "states": [{"charge": 1, "method": "HSE06", "net_spin_μB": 0, "structure": "One H lies 0.80 Å inwards from a site of Te, with 3 Mo at 1.94 Å. A site of Te is empty, and around it Mo–Mo is 2.90 Å, against 3.51 Å in the perfect sheet. The two sites are 3.58 Å apart, one above the other. Of the host's atoms, these have drawn together: Mo–Mo from 3.51 to 2.90 Å (×3).", "Bader_charges_e": ["H -0.46"], "one_electron_levels_in_the_gap_eV": {"HSE06": ["1.13 (×2): empty, 64% on Mo, 31% on Te, 5% on H"], "r²SCAN+rVV10 with spin–orbit coupling": ["0.63 (×4): empty"]}, "charge_correction_eV": 0.63, "nearest_atoms": ["H 0.00 0.00 1.00", "Mo -1.45 0.84 0.02", "Mo 0.00 -1.67 0.02", "Mo 1.45 0.84 0.02", "Te -1.65 -2.90 -1.76", "Te -3.34 0.03 -1.76", "Te -1.69 2.88 -1.76", "Te 3.34 0.03 -1.76", "Te 1.65 -2.90 -1.76", "Te 1.69 2.88 -1.76", "Te -1.65 -2.92 1.78", "Te -3.36 0.03 1.78", "Te -1.70 2.90 1.78", "Te 1.66 -2.92 1.78", "Te 3.36 0.03 1.78", "Te 1.71 2.90 1.78", "Mo -3.43 -1.98 0.01", "Mo 0.00 3.96 0.01", "Mo 3.43 -1.98 0.01"]}, {"charge": 0, "method": "HSE06", "net_spin_μB": 1, "structure": "One H lies 0.87 Å inwards from a site of Te, with 3 Mo at 1.89 and 1.94 (×2) Å. A site of Te is empty, and around it Mo–Mo is 2.85 (×2) and 3.11 Å, against 3.51 Å in the perfect sheet. The two sites are 3.58 Å apart, one above the other. Of the host's atoms, these have drawn together: Mo–Mo from 3.51 to 2.85 Å (×2) and Mo–Mo from 3.51 to 3.11 Å.", "largest_moments_μB": ["Mo 0.65", "Mo 0.65", "Mo -0.22", "Mo -0.22", "Mo -0.06", "Mo -0.06"], "Bader_charges_e": ["H -0.47"], "one_electron_levels_in_the_gap_eV": {"HSE06": ["0.22: up, filled, 63% on Mo, 34% on Te", "1.43: up, empty, 73% on Mo, 24% on Te", "1.54: up, empty, 65% on Mo, 30% on Te, 5% on H", "1.33: down, empty, 62% on Mo, 35% on Te", "1.49: down, empty, 68% on Mo, 28% on Te"], "r²SCAN+rVV10 with spin–orbit coupling": ["0.22: filled", "0.81: empty", "0.93: empty", "0.99: empty", "1.03: empty"]}, "nearest_atoms": ["H 0.00 0.01 0.93", "Mo 0.00 -1.65 0.03", "Mo -1.55 0.74 0.01", "Mo 1.55 0.75 0.01", "Te -1.66 -2.90 -1.76", "Te 1.66 -2.90 -1.76", "Te -1.70 2.86 -1.74", "Te 1.70 2.86 -1.74", "Te 1.71 2.86 1.75", "Te -1.67 -2.92 1.78", "Te -1.71 2.86 1.75", "Te 1.67 -2.92 1.78", "Te 3.40 -0.01 -1.78", "Te -3.40 -0.01 -1.78", "Te 3.42 -0.01 1.80", "Te -3.41 -0.01 1.80", "Mo 0.00 3.99 0.01", "Mo -3.48 -2.01 0.01", "Mo 3.48 -2.02 0.01"]}, {"charge": -1, "method": "HSE06", "net_spin_μB": 0, "structure": "One H lies 1.02 Å inwards and 0.06 Å sideways from a site of Te, with 3 Mo at 1.90 Å. A site of Te is empty, and around it Mo–Mo is 2.61, 3.15 and 3.18 Å, against 3.51 Å in the perfect sheet. The two sites are 3.58 Å apart, one above the other. Of the host's atoms, these have drawn together: Mo–Mo from 3.51 to 2.61 Å and Mo–Mo from 3.51 to 3.15 Å.", "Bader_charges_e": ["H -0.50"], "one_electron_levels_in_the_gap_eV": {"HSE06": ["0.36: filled, 64% on Mo, 32% on Te, 5% on H"], "r²SCAN+rVV10 with spin–orbit coupling": ["0.29 (×2): filled"]}, "charge_correction_eV": 0.65, "nearest_atoms": ["H 0.03 0.02 0.78", "Mo -0.33 -1.69 0.02", "Mo 1.53 0.85 -0.02", "Mo -1.63 0.57 0.02", "Te 1.57 -2.82 -1.69", "Te -1.67 2.78 -1.70", "Te 1.57 -2.84 1.70", "Te -1.69 2.79 1.71", "Te 1.72 2.89 1.75", "Te 1.72 2.91 -1.77", "Te 3.39 0.03 1.77", "Te 3.40 0.02 -1.78", "Te -1.79 -2.96 -1.81", "Te -3.46 -0.07 -1.81", "Te -1.80 -2.97 1.84", "Te -3.47 -0.07 1.84", "Mo 0.04 3.99 0.00", "Mo 3.50 -1.96 0.00"], "next_states_found": [{"higher_by_eV": {"HSE06": 0.15}, "net_spin_μB": 2, "structure": "One H lies 1.15 Å inwards and 0.13 Å sideways from a site of Te, with 3 Mo at 1.87, 1.90 and 1.98 Å. A site of Te is empty, and around it Mo–Mo is 2.72, 3.25 and 3.38 Å, against 3.51 Å in the perfect sheet. The two sites are 3.58 Å apart, one above the other. Of the host's atoms, these have drawn together: Mo–Mo from 3.51 to 2.72 Å. Its moments are opposed (a broken-symmetry state), so this isn't a true gap between multiplets."}]}, {"charge": -2, "method": "HSE06", "net_spin_μB": 1, "structure": "One H lies 1.57 Å inwards and 0.18 Å sideways from a site of Te, with 3 Mo at 1.89 (×2) and 1.92 Å. A site of Te is empty, and around it Mo–Mo is 2.54 and 3.53 (×2) Å, against 3.51 Å in the perfect sheet. The two sites are 3.58 Å apart, one above the other. Of the host's atoms, these have drawn together: Mo–Mo from 3.51 to 2.54 Å.", "largest_moments_μB": ["Mo 1.60", "Mo -0.44", "Mo -0.43", "Mo -0.09", "Mo 0.08", "Mo 0.07", "Mo 0.06"], "Bader_charges_e": ["H -0.53"], "one_electron_levels_in_the_gap_eV": {"HSE06": ["0.16: up, filled, 64% on Mo, 33% on Te", "0.21: up, filled, 64% on Mo, 31% on Te, 5% on H", "0.43: up, filled, 53% on Mo, 41% on Te, 5% on H", "0.34: down, filled, 68% on Mo, 27% on Te, 5% on H", "0.41: down, filled, 65% on Mo, 32% on Te", "1.48: down, empty, 80% on Mo, 18% on Te"], "r²SCAN+rVV10 with spin–orbit coupling": ["0.07: filled", "0.18 (×2): filled", "0.37: filled", "0.51: filled"]}, "charge_correction_eV": 2.61, "nearest_atoms": ["H 0.10 0.06 0.22", "Mo -0.47 -1.73 0.01", "Mo -1.74 0.47 0.01", "Mo 1.76 1.01 -0.01", "Te 1.51 -2.80 -1.69", "Te -1.67 2.71 -1.69", "Te 1.52 -2.81 1.70", "Te -1.68 2.72 1.70", "Te -1.87 -3.00 -1.83", "Te -3.53 -0.12 -1.83", "Te -1.87 -3.00 1.85", "Te -3.54 -0.12 1.85", "Te 1.73 2.98 1.83", "Te 1.73 2.98 -1.84", "Te 3.45 0.01 1.83", "Te 3.45 0.01 -1.84", "Mo 0.05 3.98 0.00", "Mo 3.47 -1.95 0.00"]}], "lowest_neutral_shapes_of_the_search": [{"method": "r²SCAN+rVV10, roughly, in the small cell", "above_the_lowest_eV": 0.0, "net_spin_μB": 1, "structure": "One H lies 0.88 Å inwards from a site of Te, with 3 Mo at 1.93 (×2) and 1.96 Å. A site of Te is empty, and around it Mo–Mo is 2.79, 3.04 and 3.09 Å, against 3.54 Å in the perfect sheet. The two sites are 3.58 Å apart, one above the other. Of the host's atoms, these have drawn together: Mo–Mo from 3.54 to 2.79 Å, Mo–Mo from 3.54 to 3.04 Å and Mo–Mo from 3.54 to 3.09 Å."}, {"method": "r²SCAN+rVV10, roughly, in the small cell", "above_the_lowest_eV": 0.6, "net_spin_μB": 1, "structure": "One Mo lies in the sheet's middle plane, in a hollow, with 2 Mo at 2.63 Å and 6 Te at 2.70 (×4) and 2.85 (×2) Å. One H lies 1.78 Å inwards and 0.05 Å sideways from a site of Te, with 2 Mo at 1.85 Å. A site of Te is empty, and around it Mo–Mo is 2.50 Å, against 3.54 Å in the perfect sheet. A site of Mo is empty, and around it Te–Te is 3.60, 3.62 and 3.84 (×2) Å, against 3.54 and 3.59 Å in the perfect sheet. Of the host's atoms, these have drawn together: Mo–Mo from 3.54 to 2.50 Å and Mo–Mo from 3.54 to 3.04 Å (×2)."}], "run_times": ["r²SCAN+rVV10 single point in our DFT code (36 atoms): 14 s on 4 vCPUs (AMD EPYC).", "r²SCAN+rVV10 rough relaxations of the search, up to eight in turn, in our DFT code, 18 runs (35 atoms): 104 to 2,168 s each on 4 vCPUs (AMD EPYC 9755).", "relaxations with a learned potential, and not DFT (35 atoms): 4 s on one shared H100.", "r²SCAN+rVV10 single point in our DFT code, 6 runs (107 to 108 atoms): 46 to 378 s each on 16 vCPUs (AMD EPYC, AMD EPYC 9755).", "r²SCAN+rVV10 relaxation in our DFT code, 9 runs (107 atoms): 172 to 1,352 s each on 16 vCPUs (AMD EPYC 9755, Intel Xeon 6975P-C, Intel Xeon Platinum 8488C).", "HSE06 single point in our DFT code (108 atoms): 408 s on 16 vCPUs (AMD EPYC).", "HSE06 relaxation in our DFT code, 14 runs (107 atoms): 15 to 120 s each on one H100.", "HSE06 search for a lower electronic state in our DFT code, 4 runs (107 atoms): 82 to 151 s each on one H100.", "r²SCAN+rVV10 search for a lower electronic state in our DFT code, 4 runs (107 atoms): 732 to 1,447 s each on 16 vCPUs (AMD EPYC 9755, Intel Xeon 6975P-C).", "screened hybrid single point in our DFT code (108 atoms): 43 s on one H200.", "screened hybrid single point with a search for a lower electronic state in our DFT code, 4 runs (107 atoms): 65 to 220 s each on one H100.", "rev-vdW-DF2 single point in our DFT code (108 atoms): 52 s on 16 vCPUs (AMD EPYC).", "rev-vdW-DF2 relaxation with a search for a lower electronic state in our DFT code, 4 runs (107 atoms): 155 to 791 s each on 16 vCPUs (AMD EPYC 9755, Intel Xeon 6975P-C).", "r²SCAN+rVV10 spin–orbit single point in our DFT code (108 atoms): 17 s on one H100.", "r²SCAN+rVV10 spin–orbit single point with a search for a lower electronic state in our DFT code, 4 runs (107 atoms): 29 to 83 s each on one H100."]}